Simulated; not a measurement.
{"formula": "CdZn4O5", "space_group": "I-4m2", "property": "second-order optical susceptibility", "method": {"name": "r²SCAN perturbation theory to third order, for the electrons at low frequency with the ions held", "program": "The DFT code, with our own scripts for the figures over directions", "known_error": "In our tests on CdTe, ZnGeP₂, GaAs and ZnO, whose gaps in r²SCAN are under 1.5 eV, the largest entries were 1.2, 1.2, 1.35 and 3.2 times those measured with infrared light (ZnO's by Zu et al., arXiv:2304.14532), and a smaller entry was far rougher."}, "notes": ["The response has local fields but no excitons, and keeps r²SCAN's own gap, which is about 0.7 eV on its k-mesh, though a mesh can miss the band edges.", "d is half of χ⁽²⁾, in Voigt's notation with x, y and z along a, b and c. Symmetry, and Kleinman's at low frequency, gives the entries that aren't listed, and all change sign in the inverted crystal.", "A powder's d is Kurtz and Perry's root mean square over orientations, which ignores phase matching. The largest d is a size, without its sign.", "Miller's ratio is the powder's d over the cube of the mean linear susceptibility.", "r²SCAN can make the gap of an oxide of Zn far too narrow and the electrons' response too large, as in our tests it made ZnO's d₃₃ three times what Zu et al. (arXiv:2304.14532) measured.", "The remaining notes are on the crystal's structure and ground state.", "The gap of an oxide of Zn, Cd, In or tetravalent Sn in r²SCAN is often half the real one."], "structure": {"cell": {"a": 3.276, "c": 23.46}, "sites": [["Cd", "2a", 0, 0, 0], ["Zn", "4e", 0, 0, 0.2028], ["Zn", "4e", 0, 0, 0.3914], ["O", "2c", 0, 0.5, 0.25], ["O", "4f", 0, 0.5, 0.0615], ["O", "4f", 0, 0.5, 0.6557]], "relaxed_in": "r²SCAN", "starting_structure": "a calculated one, made by putting other elements into a structure from the Materials Project or the Crystallography Open Database and relaxing it with the learned potential PET-OMat"}, "values": {"powder_d_pm_per_V": 37.9, "largest_d_with_pump_and_harmonic_polarised_alike_pm_per_V": 51.7, "light_polarised_for_that_d": "at θ = 55° from z and φ = 0° from x", "d_pm_per_V": {"d31": 44.8}, "refractive_indices_for_light_polarised": {"across c": 2.271, "along c": 2.284}, "miller_ratio_pm_per_V": 0.52}, "ground_state": {"method": "r²SCAN", "program": "dft", "energy_above_hull_meV_per_atom": 38, "magnetic_order": "none"}, "run_times": {"this_property": ["r²SCAN DFPT Raman tensors and χ⁽²⁾ with their ground state (10 atoms, 81 k-points, 3,125-point k-mesh for the density and further k-points of its own for the field's response): 25 min on 16 vCPUs (AMD EPYC)."]}}